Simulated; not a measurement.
{"formula": "LiPuZrS4", "space_group": "Imma", "property": "electric field gradients and quadrupole couplings", "method": {"name": "r²SCAN", "program": "dft", "known_error": "In our tests on 74 crystals, none a known magnet or with a U, 83 quadrupole couplings lay typically 10% from the measured ones, but small ones can be far off, and in four salts with nearly degenerate d orbitals Fe's Mössbauer splittings were mostly 1.6 to 3 times too large."}, "notes": ["The gradients are for atoms at rest. Vzz is the tensor's principal value of largest size. A coupling is the size of eQVzz/h, for the isotope's tabulated quadrupole moment Q (Stone, IAEA, INDC(NDS)-0833, 2021). A site's number counts its element's sites in the structure's order.", "Spin–orbit coupling is left out, which can move the gradients at and beside Pu. In our tests it moved some heavy elements' by next to nothing, and Bi's in Bi₂Se₃ by over half.", "The gradients are those of the magnetic state, whose order, uneven filling of the orbitals or slight distortion can give a site a gradient or an asymmetry that the structure's symmetry forbids. Where it makes a site's atoms differ, the largest is given. An NQR line leaves out the hyperfine field of that order, which would split it.", "The remaining notes are on the crystal's structure and ground state.", "A partly filled 5f shell has several states in r²SCAN, and a calculation can end in one that is up to 0.1 eV per atom above the lowest, with another gap and another ranking of the magnetic orders.", "r²SCAN puts the filled 5f levels of plutonium too high and the empty ones too low, which can close a gap, and then makes its magnetic order unreliable.", "r²SCAN can give a metal moments that are too large, or that the real one lacks, and can choose the wrong order."], "caution": "Some of these results are doubtful; see the notes after them.", "structure": {"cell": {"a": 7.526, "b": 8.097, "c": 11.085}, "sites": [["Li", "4e", 0, 0.25, 0.623], ["Pu", "4a", 0, 0, 0], ["Zr", "4c", 0.25, 0.25, 0.25], ["S", "8h", 0, 0.0286, 0.2503], ["S", "8i", 0.2474, 0.25, 0.019]], "relaxed_in": "r²SCAN", "starting_structure": "a calculated one from the Alexandria database"}, "values": {"sites": {"Li": {"Vzz_1e21_V_per_m2": 0.02}, "Pu": {"Vzz_1e21_V_per_m2": null}, "Zr": {"Vzz_1e21_V_per_m2": -3.2, "asymmetry": 0.4, "isotope": "91Zr", "quadrupole_coupling_size_MHz": 13.6, "highest_NQR_line_MHz": 3.96}, "S1": {"Vzz_1e21_V_per_m2": -1.96, "asymmetry": 0.18, "isotope": "33S", "quadrupole_coupling_size_MHz": 3.28, "highest_NQR_line_MHz": 1.65}, "S2": {"Vzz_1e21_V_per_m2": 1.45, "asymmetry": 0.27, "isotope": "33S", "quadrupole_coupling_size_MHz": 2.43, "highest_NQR_line_MHz": 1.23}}}, "ground_state": {"method": "r²SCAN", "program": "dft", "energy_above_hull_meV_per_atom": 33, "magnetic_order": "ferromagnetic", "kind_of_order_is_decided_in_this_method": false}, "notes_on_the_results": {"notes": ["In 10²¹ V/m², Vzz comes out as −7.1 (asymmetry 0.94) at Pu. That isn't given as a value, since the f shell may be partly filled, and this calculation can't be relied on for which of its orbitals are filled.", "At Zr, S1 and S2, a coarser mesh of k-points may change the gradient by up to a quarter, or by 0.04 × 10²¹ V/m² where it is small.", "At Li the asymmetry comes out as 0.22, with Vzz along b, and 7Li's coupling and highest NQR line as 0.015 and 0.008 MHz. Only Vzz is given as a value, and it shows only that the gradient is near zero, since in a metal so small a one may be mostly the k-mesh's noise.", "Where the asymmetry is near 1, Vzz's sign and axis say little.", "The remaining notes are on the crystal's structure and ground state.", "The ground state's moments on plutonium are the spins alone, without the orbital moments that spin–orbit coupling brings. The real moments on plutonium, and their order, may be quite different, or they may vanish.", "The magnetic order is undecided, since the lowest states are too close to rank with confidence.", "The ground state's bands, in r²SCAN, touch or overlap only slightly, and that functional can close a real gap.", "Spin–orbit coupling takes the ground state's density of states at the Fermi level from 0.04 to 0.33 per eV per atom."]}, "run_times": {"this_property": ["r²SCAN single point with electric field gradients, 2 runs (14 atoms, spin-polarised): 56 s (288 k-points) and 64 s (576 k-points) on 16 vCPUs (Intel Xeon)."]}}